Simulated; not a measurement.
{"title": "Selective deposition: Co(CO)₃(NO) [tricarbonyl(nitrosyl)cobalt] on a layer of the inhibitor aniline on bare TiN(100)", "layer": {"each_molecule_binds_by": "aniline → C₆H₆N* + ½ H₂", "molecules_in_the_full_cell": 8, "molecules_per_nm2": 4.5, "note": "The layer is taken as given here, whether or not it would form and last at a process's temperature."}, "notation": "A star marks what is bound to the surface, and an inhibitor's group is written as its formula in square brackets.", "series": [{"series": "Selective deposition: Co(CO)₃(NO) [tricarbonyl(nitrosyl)cobalt] on a layer of aniline on each surface", "what_changes": "the surface"}, {"series": "Selective deposition: each precursor on a layer of aniline on bare TiN(100)", "what_changes": "the precursor"}, {"series": "Selective deposition: Co(CO)₃(NO) [tricarbonyl(nitrosyl)cobalt] on a layer of each inhibitor on bare TiN(100)", "what_changes": "the inhibitor"}], "method": {"slab": "The slab was cut from the bulk crystal, with 4 atomic layers. The lowest 2 are held at the bulk's places. Its pattern was then repeated in a wider cell. Learned potentials proposed the layer's packing. For this record DFT relaxed all but the 80 held atoms of the slab's 264 (Ti₈₀C₄₈H₄₈N₈₈), in a periodic cell of 13.36 by 13.36 Å at 90° (1.78 nm²) that is 32.5 Å high. Those atoms and that height are the full layer's.", "dft": "Plane-wave PAW DFT, with a cutoff of 540 eV (around which the plane waves fade out), a 2×2 mesh of k-points shifted from Γ by 0.5 and 0.5 of a step, Gaussian smearing of 0.2 eV and a dipole correction. Each gas is one molecule in a box, at the same cutoff. Structures were converged on r²SCAN+rVV10's own forces, to 0.05 eV/Å, or at worst 0.1, unless a doubt says otherwise, by our optimiser, in which a learned potential only chooses the next point. Each energy is then a single point with a search for lower electronic states, magnetic ones included. The values in optB88-vdW and rev-vdW-DF2 are such single points on r²SCAN+rVV10's structures, and not those methods' own minima or saddles.", "search": "The structures were proposed by the potential PET-MAD (PET-MAD-S 1.6, learned from r²SCAN without spin), with D3(BJ) added. For binding, the whole precursor was dropped on the layer from up to 40 starts, and the lowest were briefly annealed with the layer. A reaction's own start counts as bound too, unless the potential's way in to it has a hump that would hinder it. A lower start behind such a hump is noted, or listed as a reaction if it binds by over 1.8 eV. Each search's energies count from the lowest, in DFT, of a few forms of the layer alone, among them any lower one that it had itself made. These reactions were searched, unless a note says otherwise: the sort that is fastest on the clean face and up to two others, at the roomiest places that the layer leaves, and the likeliest of a few sorts of attack on the inhibitor. For each, the precursor was lowered into the layer from up to 40 starts, held with its bonds half made, and annealed. The lowest structures were climbed to saddles, or scanned along those bonds. Where the top was low, the precursor was also drawn back out by stages, to look for a higher point on its way in. DFT then converged the best path's top and its products, but didn't follow the path between them. A saddle has a negative curvature in DFT along the reacting bonds, and may have soft unstable motions besides. Where none was reached, the top is a structure that springs held, without the springs' energy, which can lie above or below the true saddle. Where the way in has a top too, the values are for the one whose free energy at 500 K is estimated to be higher, and each rate takes whichever is higher by its own method and temperature. A second learned potential also annealed some of the best structures, and its structure is used where DFT found that clearly lower, or as a doubt says. A lower pose or path, or another reaction altogether, may exist.", "warnings": "The optimiser's points go through the program's interface for dynamics, which can warn of a trajectory's energy whenever the search jumps to an unrelated structure. A real change of electronic state at a given structure shows against its single point, and is then listed as a doubt.", "states": "All of these are r²SCAN+rVV10's, unless a key names another method. An atom's number is its place in the cell, and a bonded neighbour is any atom within about 1.3 times the sum of the covalent radii, which at a saddle can be a mere contact. Energies count from the surface before the step, with any arriving gas far away. Atoms' moments are Hirshfeld's. The dipole is the whole cell's, and is positive where its positive end is on top. The room above a site is the mean distance to the inhibitors' nearest heavy atom from points 1.5, 3 and 4.5 Å above it, each counted up to 6 Å. Positions are those of the precursor and the atoms that hold it, with the vacuum along +z.", "rates": "Rates are by transition-state theory, from each named method's energies on r²SCAN+rVV10's structures, with a value for each temperature. The spread is the range of the methods' logarithms. rev-vdW-DF2 and optB88-vdW are close kin, so their agreement shows little. Gases are ideal, with their translation, rigid rotation, symmetry number and spin. Vibrations from the clean face are r²SCAN+rVV10's harmonic ones for the same sort of state without the inhibitor, so they leave out any entropy that crowding takes. Estimated vibrations come from a rule of ours, which turns a gas's rigid motions into soft vibrations and is fitted to calculated ones, so their prefactors are only typical ones. On 919 calculated states, most of them outside that fit, it misses the free energy's thermal part by 12% on average (about 13-fold in a rate at 280 °C), and by far more with bulky ligands, so it's shifted to match a like calculated state where there is one. Every site is taken to cover 0.2 nm², to match the calculated one, to ignore its neighbours and to trap each molecule that strikes it while it's empty. Desorption follows from that by detailed balance. “At once” marks a constant over kT/h, about 10¹³ s⁻¹, where this theory fails and no spread is given. A reaction's rate is how fast an unreacted site is converted for good, if that were its only reaction. A product can fall back until its by-product leaves, or until a further step uses it up, which is assumed to take a second. Only the time that a site spends unreacted is counted, so a rate can exceed that step's. The rate includes the wait for a molecule, so it can't exceed the collisions, and methods that all reach that limit may still differ on the barrier. Tunnelling, other conformers and a weakly bound molecule's free gliding are left out, so the spread isn't the whole error. These are single steps on an ideal face, and not rates of growth."}, "known_errors": ["This method's transition states missed our check against measurements: r²SCAN+rVV10 put 18 of 19, mostly of small molecules on silicon and metals, lower against the gas than experiments do, and was off by 0.38 eV on average (76% of their mean size, or 3.7 decades in a rate at 250 °C), and rev-vdW-DF2 by 0.30 eV (59%). A second check judged r²SCAN+rVV10's mean errors by pass marks that we fixed beforehand. Its measurements are mostly of small molecules, and its desorptions mostly of weakly bound ones, near 200 K. The 55 free-energy barriers to desorption from metals were 22% off, mostly too high, which passes, but is no better than guessing one value for all (rev-vdW-DF2 was 30% off, mostly too low, and misses). Without Au and Ag r²SCAN+rVV10's error is 32%, which would miss. The 31 on bare oxides and graphite were 18% off, which passes (rev-vdW-DF2 was 29% off, and misses). The 20 prefactors of desorption were 1.5 decades off, mostly too high, which only just passes, but is no better than guessing one value for all. The 16 free-energy barriers to a first reaction on metals were 26% off, mostly too low, which misses (rev-vdW-DF2 was 26% off, mostly too low, and misses). The 14 free-energy barriers to a layer's decomposition on metals were 51% off, mostly too high, which misses, and is no better than guessing one value for all (rev-vdW-DF2 was 50% off, and misses). The worst was four times too high, in a perfect layer that left its fragments no free site, and 3 more layers gave no value. The 10 chances that a precursor reacts at a collision were 4.2 decades off, too high in 8, which misses, and is no better than guessing one value for all (rev-vdW-DF2 was 4.0 decades off, too high in 8, and misses). About half of those references are our estimates from the dose that saturates a face, whereas the calculation is for its best site. The 12 chances that H₂ or CH₄ reacts at a collision with a metal were 1.6 decades off, too high in 12, which passes (rev-vdW-DF2 was 1.0 decades off, too high in 10, and passes). The 43 full layers' densities were 27% off, which misses. On metals the outcome was right for 42 of 43 molecules that react on heating, and 18 of 27 that leave whole, which misses. Another 5 of its slowest cases hadn't ended. No rate was checked for a precursor of Mo, Ru or Hf, on a native oxide, or for any precursor on a layer.", "The layer is one packing in a small periodic cell, on an ideal slab, and a missing molecule repeats in every cell. A real layer has a range of gaps, and boundaries and dirt, and can spread aside to make room. A co-reactant can also change it, as by hydrolysing a silane's remaining ligands. So these numbers don't say whether a real film grows. No barrier in a layer has been checked against a measurement.", "Forty cases on layers were searched again, from another seed and with twice the effort. In r²SCAN+rVV10, 76 bound states moved by 0.06 eV on average (5% of the binding), and three were lower by 0.2 to 0.9 eV. 126 reactions' tops moved by 0.15 eV (13% of their mean distance from the gas's level): 12 were lower by 0.2 to 1.3 eV, and 14 higher by 0.2 to 1.0. So the fastest rate at 250 °C moved over a hundredfold on 17 of 75 faces. Both searches share their potentials and their rules for sites, and can miss the same path.", "Outside the rates, energies are electronic ones, extrapolated to no smearing, with no zero-point, thermal or entropy terms and no spin–orbit coupling. They hold for this slab and coverage, and the slab's size wasn't varied for this case.", "These are calculated steps on ideal slabs, and no forecast of whether or where a film grows, even where the methods agree. A rule that we built on such steps called 22 of 50 published cases of selective deposition rightly (44%), where always saying “no selectivity” gets 25."], "on_the_full_layer": {"the_layer_alone": {"room_above_the_roomiest_site_Å": 2.5, "work_function_eV": 3.66, "dipole_e_Å": -1.15}, "binding": {"value": {"quantity": "adsorption energy of the whole precursor, which is negative where it binds", "eV": {"r²SCAN+rVV10": -0.31, "optB88-vdW": -0.39, "rev-vdW-DF2": -0.24}, "agreement": "The slab's 3 methods with dispersion agree on the sign, and span 0.15 eV, or 48% of r²SCAN+rVV10's value."}, "held_by": "no bond or hydrogen bond, going by distances", "shortest_distances_Å": {"its O to an inhibitor's H": 2.58}, "height_of_its_Co_above_the_undisturbed_layer's_highest_heavy_atom_Å": 3.7, "bader_charge_of_the_bound_molecule_e": -0.02}, "reactions": [{"sort": "scission of its N–O bond", "equation": "Co(CO)₃(NO) → O* + C₃CoNO₃*", "outcome": "DFT converged a saddle, which in the learned potential leads from the whole precursor to the products. On the way in between the inhibitors, the potential found no hump that lay above both its own top of the reaction and a level 1.1 eV under the gas.", "values": [{"quantity": "energy of the saddle, from the layer and the gas apart", "eV": {"r²SCAN+rVV10": 1.7, "optB88-vdW": 1.81, "rev-vdW-DF2": 2.26}, "agreement": "The slab's 3 methods with dispersion agree on the sign, and span 0.56 eV, or 33% of r²SCAN+rVV10's value."}, {"quantity": "barrier, from the bound precursor to the saddle", "eV": {"r²SCAN+rVV10": 2.01, "optB88-vdW": 2.19, "rev-vdW-DF2": 2.5}, "agreement": "The slab's 3 methods with dispersion span 0.49 eV, or 24% of r²SCAN+rVV10's value."}, {"quantity": "that top less the same reaction's on the clean face, each from its own reactants apart, in its own cell and at its own best site, which needn't be the same one", "eV": {"r²SCAN+rVV10": 3.65, "optB88-vdW": 3.45, "rev-vdW-DF2": 3.5}, "agreement": "The slab's 3 methods with dispersion agree on the sign, and span 0.20 eV, or 5% of r²SCAN+rVV10's value."}, {"quantity": "reaction energy with all the products on the surface, from the layer and the gas apart", "eV": {"r²SCAN+rVV10": -0.38, "optB88-vdW": 0.01, "rev-vdW-DF2": 0.64}, "agreement": "The slab's 3 methods with dispersion disagree on the sign, and span 1.02 eV, or 268% of r²SCAN+rVV10's value."}], "states": [{"state": "the reaction's top", "energy_eV": 1.7, "lengths_Å": {"N272–O273": 1.77, "N272–Ti130": 1.92, "O273–Ti130": 1.94}, "height_of_its_Co_above_the_undisturbed_layer's_highest_heavy_atom_Å": -2.4, "bonded_neighbours_Å": {"Ti130": "N272 1.92, N148 2.20, N160 2.21, N153 2.24, N154 2.25, N110 2.40, O273 1.94", "N272": "Co265 1.79, Ti130 1.92, Ti129 2.23", "O273": "Ti130 1.94, Ti125 2.19"}, "bader_charges_e": {"Ti130": 1.98, "N272": -0.82, "O273": -0.87}, "moments_muB": {"cell": 0.47, "Ti130": 0.01, "N272": 0.03, "O273": 0.02}, "work_function_eV": 3.87, "dipole_e_Å": -1.36}, {"state": "the products on the surface", "energy_eV": -0.38, "lengths_Å": {"N272–O273": 3.16, "N272–Ti130": 1.84, "O273–Ti130": 1.86}, "height_of_its_Co_above_the_undisturbed_layer's_highest_heavy_atom_Å": -2.1, "bonded_neighbours_Å": {"Ti130": "N272 1.84, N160 1.96, O273 1.86", "N272": "Ti130 1.84, Ti129 1.90, Co265 1.85", "O273": "Ti125 1.85, Ti130 1.86"}, "bader_charges_e": {"Ti130": 1.96, "N272": -1.25, "O273": -1.11}, "moments_muB": {"cell": 0.94, "Ti130": 0.01, "N272": 0.06, "O273": 0.0}, "work_function_eV": 3.92, "dipole_e_Å": -1.42}], "positions_Å": {"the reaction's top": "N110 5.33 9.36 10.28; Ti125 4.01 11.96 12.36; Ti129 2.74 8.11 12.49; Ti130 5.23 9.43 12.68; Ti135 3.98 5.32 12.29; N148 6.09 11.42 12.27; N153 4.68 7.30 12.26; N154 7.33 8.68 12.35; N160 3.19 10.06 12.11; Co265 3.48 8.06 15.57; C266 2.43 7.77 16.98; O267 2.05 7.47 18.02; C268 3.57 6.49 14.90; O269 3.73 5.43 14.44; C270 4.57 8.76 16.75; O271 5.17 9.21 17.62; N272 4.05 8.92 14.11; O273 4.52 10.63 14.03"}}, {"sort": "scission of its Co–NO bond", "equation": "Co(CO)₃(NO) → Co(CO)₃* + NO*", "outcome": "DFT converged a saddle.", "doubts": ["Its way in between the inhibitors wasn't followed all the way from the gas, and may have a higher point.", "Some of these results are doubtful; see the notes after them."], "values": [{"quantity": "energy of the saddle, from the layer and the gas apart", "eV": {"r²SCAN+rVV10": 1.58, "optB88-vdW": 1.7, "rev-vdW-DF2": 2.2}, "agreement": "The slab's 3 methods with dispersion agree on the sign, and span 0.62 eV, or 39% of r²SCAN+rVV10's value."}, {"quantity": "barrier, from the bound precursor to the saddle", "eV": {"r²SCAN+rVV10": 1.88, "optB88-vdW": 2.08, "rev-vdW-DF2": 2.45}, "agreement": "The slab's 3 methods with dispersion span 0.57 eV, or 30% of r²SCAN+rVV10's value."}, {"quantity": "that top less the same reaction's on the clean face, each from its own reactants apart, in its own cell and at its own best site, which needn't be the same one", "eV": {"r²SCAN+rVV10": 2.9, "optB88-vdW": 2.77, "rev-vdW-DF2": 2.95}, "agreement": "The slab's 3 methods with dispersion agree on the sign, and span 0.18 eV, or 6% of r²SCAN+rVV10's value."}, {"quantity": "reaction energy with all the products on the surface, from the layer and the gas apart", "eV": {"r²SCAN+rVV10": 1.48, "optB88-vdW": 1.66, "rev-vdW-DF2": 2.16}, "agreement": "The slab's 3 methods with dispersion agree on the sign, and span 0.68 eV, or 46% of r²SCAN+rVV10's value."}], "states": [{"state": "the reaction's top", "energy_eV": 1.58, "lengths_Å": {"Co265–N272": 2.68, "Co265–Ti123": 3.01, "N272–Ti132": 2.15}, "height_of_its_Co_above_the_undisturbed_layer's_highest_heavy_atom_Å": -1.5, "bonded_neighbours_Å": {"Ti123": "N272 1.75, N155 2.17, N156 2.29, N187 2.41, C266 2.33", "Ti132": "O273 2.06, N150 2.08, N149 2.12, N272 2.15, N156 2.16, N155 2.20, N112 2.22", "Co265": "C270 1.71, C266 1.75, C268 1.80, C245 2.27", "N272": "O273 1.30, Ti123 1.75, Ti132 2.15"}, "bader_charges_e": {"Ti123": 1.84, "Ti132": 1.96, "Co265": 0.67, "N272": -0.55}, "work_function_eV": 3.84, "dipole_e_Å": -1.34}, {"state": "the products on the surface", "energy_eV": 1.48, "lengths_Å": {"Co265–N272": 3.01, "Co265–Ti123": 3.1, "N272–Ti132": 2.08}, "height_of_its_Co_above_the_undisturbed_layer's_highest_heavy_atom_Å": -1.4, "bonded_neighbours_Å": {"Ti123": "N272 1.74, N156 2.10, N155 2.24, N187 2.34, C266 2.49", "Ti132": "N150 2.07, N272 2.08, N149 2.11, N112 2.18, N155 2.19, N156 2.20, O273 2.08", "Co265": "C266 1.70, C270 1.74, C268 1.78", "N272": "O273 1.28, Ti123 1.74, Ti132 2.08"}, "bader_charges_e": {"Ti123": 1.86, "Ti132": 1.94, "Co265": 0.62, "N272": -0.5}, "work_function_eV": 3.88, "dipole_e_Å": -1.38}], "notes_on_the_results": {"doubts": ["Its saddle wasn't followed down to the reactants and the products.", "Its saddle comes from an annealed start. The first start gave only a constrained structure, which lay at about its product's level or under it. A lower saddle may exist."]}}, {"sort": "an attack at a lone pair of the inhibitor's N", "equation": "[C₆H₆N]* + Co(CO)₃(NO) → [C₆H₆N]Co(CO)₂(NO)* + CO", "outcome": "Its products lie above any top that was found, so it rises to them.", "doubts": ["Its by-product was started where a simple model of dispersion holds it well, so it may bind more strongly elsewhere on the surface."], "values": [{"quantity": "reaction energy with all the products on the surface, from the layer and the gas apart", "eV": {"r²SCAN+rVV10": 2.02, "optB88-vdW": 1.93, "rev-vdW-DF2": 2.29}, "agreement": "The slab's 3 methods with dispersion agree on the sign, and span 0.36 eV, or 18% of r²SCAN+rVV10's value."}, {"quantity": "reaction energy with its last product in the gas, from the layer and the gas apart", "eV": {"r²SCAN+rVV10": 2.13, "optB88-vdW": 2.07, "rev-vdW-DF2": 2.39}, "agreement": "The slab's 3 methods with dispersion agree on the sign, and span 0.32 eV, or 15% of r²SCAN+rVV10's value."}], "states": [{"state": "the products on the surface", "energy_eV": 2.02, "lengths_Å": {"Co265–N187": 2.11, "Co265–C266": 7.32}, "height_of_its_Co_above_the_undisturbed_layer's_highest_heavy_atom_Å": -2.1, "bonded_neighbours_Å": {"N187": "H194 1.02, C188 1.40, Co265 2.11, Ti124 2.19", "Co265": "N272 1.72, N187 2.11, C268 1.73, C270 1.83, C188 2.13", "C266": "O267 1.13"}, "bader_charges_e": {"N187": -1.21, "Co265": 0.85, "C266": 1.21}, "work_function_eV": 3.77, "dipole_e_Å": -1.26}, {"state": "the surface without what leaves", "energy_eV": 2.13, "lengths_Å": {"Co265–N187": 2.13}, "height_of_its_Co_above_the_undisturbed_layer's_highest_heavy_atom_Å": -2.0, "bonded_neighbours_Å": {"N187": "H194 1.02, C188 1.40, Co265 2.13, Ti124 2.19", "Co265": "N272 1.73, N187 2.13, C268 1.74, C270 1.82, C188 2.12"}, "bader_charges_e": {"N187": -1.21, "Co265": 0.85}, "work_function_eV": 3.73, "dipole_e_Å": -1.22}]}], "not_searched": ["The clean face's reaction Co(CO)₃(NO) → Co(CO)₂(NO)* + CO* wasn't searched here."], "rates": {"celsius": [150, 250, 350], "gas_pressure_Pa": 10, "log10_collisions_with_a_site_per_second": [4.3, 4.2, 4.2], "the_whole_molecule": {"vibrations": "estimated", "entropy_of_adsorption_J_per_mol_K_at_250_C_and_1_bar": -167, "desorption": {"log10_rate_constant_per_second": {"r²SCAN+rVV10": ["at once", "at once", "at once"], "rev-vdW-DF2": ["at once", "at once", "at once"], "optB88-vdW": ["at once", "at once", "at once"]}}, "log10_share_of_sites_taken_if_it_did_not_react": {"r²SCAN+rVV10": [-10.2, -10.7, -11.0], "rev-vdW-DF2": [-10.9, -11.3, -11.5], "optB88-vdW": [-9.2, -9.9, -10.3], "spread": [1.7, 1.4, 1.2]}}, "reactions": [{"equation": "Co(CO)₃(NO) → O* + C₃CoNO₃*", "vibrations": "from the clean face and estimated", "over_its_transition_state_from_the_bound_molecule": {"log10_prefactor_per_second_at_250_C": 10.6, "arrhenius_activation_energy_eV_at_250_C": {"r²SCAN+rVV10": 1.91, "rev-vdW-DF2": 2.41, "optB88-vdW": 2.1}, "log10_rate_constant_per_second": {"r²SCAN+rVV10": [-12.1, -7.8, -4.8], "rev-vdW-DF2": [-18.0, -12.6, -8.8], "optB88-vdW": [-14.3, -9.6, -6.3], "spread": [5.9, 4.8, 4.0]}}, "log10_reverse_rate_constant_per_second": {"r²SCAN+rVV10": [-11.5, -6.7, -3.5], "rev-vdW-DF2": [-5.9, -2.2, 0.3], "optB88-vdW": [-8.0, -3.9, -1.2], "spread": [5.6, 4.5, 3.8]}, "log10_chance_that_a_colliding_molecule_reacts_before_it_leaves": {"r²SCAN+rVV10": [-26.6, -22.7, -20.0], "rev-vdW-DF2": [-33.2, -28.1, -25.0], "optB88-vdW": [-27.8, -23.7, -20.9], "spread": [6.6, 5.4, 5.0]}, "log10_rate_per_site_per_second_if_it_were_the_only_reaction": {"r²SCAN+rVV10": [-22.3, -18.5, -15.8], "rev-vdW-DF2": [-28.9, -23.8, -20.8], "optB88-vdW": [-23.5, -19.5, -16.7], "spread": [6.6, 5.3, 5.0]}}, {"equation": "Co(CO)₃(NO) → Co(CO)₃* + NO*", "note": "By r²SCAN+rVV10 at 150 °C its product mostly falls back, so its rate rests on the assumed further step, and would be higher if that is quicker.", "vibrations": "estimated", "over_its_transition_state_from_the_bound_molecule": {"log10_prefactor_per_second_at_250_C": 10.6, "log10_rate_constant_per_second": {"r²SCAN+rVV10": [-10.6, -6.6, -3.8], "rev-vdW-DF2": [-17.3, -12.0, -8.4], "optB88-vdW": [-13.0, -8.5, -5.4], "spread": [6.7, 5.4, 4.6]}}, "log10_rate_per_site_per_second_if_it_were_the_only_reaction": {"r²SCAN+rVV10": [-33.0, -29.6, -27.3], "rev-vdW-DF2": [-41.1, -36.2, -32.9], "optB88-vdW": [-35.2, -31.5, -28.9], "spread": [8.1, 6.6, 5.6]}}, {"equation": "[C₆H₆N]* + Co(CO)₃(NO) → [C₆H₆N]Co(CO)₂(NO)* + CO, where the inhibitor's group is in square brackets", "note": "Its energy rises all the way to its products, with no transition state.", "vibrations": "estimated", "log10_rate_per_site_per_second_if_it_were_the_only_reaction": {"r²SCAN+rVV10": [-25.6, -21.1, -18.0], "rev-vdW-DF2": [-28.9, -23.7, -20.2], "optB88-vdW": [-24.5, -20.2, -17.2], "spread": [4.4, 3.5, 3.0]}}]}}, "on_the_layer_with_one_molecule_missing": {"the_layer_alone": {"room_above_the_roomiest_site_Å": 2.6, "work_function_eV": 3.63, "dipole_e_Å": -1.11}, "binding": {"doubts": ["Some of these results are doubtful; see the notes after them."], "value": {"quantity": "adsorption energy of the whole precursor, which is negative where it binds", "eV": {"r²SCAN+rVV10": -0.53, "optB88-vdW": -0.6, "rev-vdW-DF2": -0.36}, "agreement": "The slab's 3 methods with dispersion agree on the sign, and span 0.24 eV, or 45% of r²SCAN+rVV10's value."}, "held_by": "no bond or hydrogen bond, going by distances", "shortest_distances_Å": {"its C to an inhibitor's H": 2.46}, "height_of_its_Co_above_the_undisturbed_layer's_highest_heavy_atom_Å": 0.9, "bader_charge_of_the_bound_molecule_e": -0.03, "notes_on_the_results": {"doubts": ["The whole precursor also has a lower state between the inhibitors. In r²SCAN+rVV10 it lies at -1.49 eV from the gas, and a held structure on that way in at -0.29. The rates don't wait in it, and so may be too high where it's cool."]}}, "reactions": [{"sort": "scission of its N–O bond", "equation": "Co(CO)₃(NO) → O* + C₃CoNO₃*"}], "not_searched": ["No further reaction was searched, since in the learned potential the precursor reacts freely with the face itself."], "rates": {"celsius": [150, 250, 350], "gas_pressure_Pa": 10, "log10_collisions_with_a_site_per_second": [4.3, 4.2, 4.2], "the_whole_molecule": {"vibrations": "estimated", "entropy_of_adsorption_J_per_mol_K_at_250_C_and_1_bar": -167, "desorption": {"log10_prefactor_per_second_at_250_C": 16.8, "arrhenius_activation_energy_eV_at_250_C": {"r²SCAN+rVV10": 0.42, "optB88-vdW": 0.48}, "log10_rate_constant_per_second": {"r²SCAN+rVV10": [11.7, 12.7, "at once"], "rev-vdW-DF2": ["at once", "at once", "at once"], "optB88-vdW": [11.0, 12.1, 12.8]}}, "log10_share_of_sites_taken_if_it_did_not_react": {"r²SCAN+rVV10": [-7.4, -8.5, -9.1], "rev-vdW-DF2": [-9.5, -10.2, -10.6], "optB88-vdW": [-6.7, -7.9, -8.6], "spread": [2.8, 2.3, 2.0]}}, "reactions": [{"equation": "Co(CO)₃(NO) → O* + C₃CoNO₃*"}]}}, "run_times": ["annealing of the layer with the learned potential PET-MAD and D3(BJ), 2 runs (251 to 264 atoms): 1,038 to 1,119 s each on 16 vCPUs (AMD EPYC, Intel Xeon).", "search for the precursor's poses on the layer with the learned potential PET-MAD and D3(BJ), 2 runs (260 to 273 atoms): 1,974 to 2,184 s each on 16 vCPUs (AMD EPYC).", "search for the precursor's reaction in the layer with the learned potential PET-MAD and D3(BJ), 4 runs (260 to 273 atoms): 10,039 to 11,688 s each on 16 vCPUs (AMD EPYC).", "r²SCAN+rVV10 relaxation of a molecule in the DFT code, with the learned potential PET-MAD choosing the steps, 2 runs (2 to 9 atoms): 14 to 257 s each on 8 vCPUs (AMD EPYC, Intel Xeon).", "r²SCAN+rVV10 single point of a molecule in the DFT code, with a search for lower electronic states, 2 runs (2 to 9 atoms): 18 to 54 s each on 8 vCPUs (AMD EPYC).", "r²SCAN+rVV10 relaxation, with the learned potential PET-MAD choosing the steps, 8 runs (271 to 273 atoms): 317 to 2,079 s each on 32 vCPUs (AMD EPYC).", "anneals by molecular dynamics, and relaxations with a learned potential, and not DFT, 7 runs (260 to 273 atoms): 89 to 208 s each on one shared H100.", "r²SCAN+rVV10 single point, with a search for lower electronic states, 11 runs (264 to 273 atoms): 661 to 3,309 s each on 32 vCPUs (AMD EPYC, Intel Xeon).", "r²SCAN+rVV10 relaxation, with the learned potential PET-MAD choosing the steps, 10 runs (251 to 264 atoms): 112 to 5,478 s each on 16 vCPUs (AMD EPYC, Intel Xeon).", "r²SCAN+rVV10 search for a saddle in the DFT code, with the learned potential PET-MAD choosing the steps, 4 runs (273 atoms): 1,288 to 2,598 s each on 32 vCPUs (AMD EPYC, Intel Xeon).", "r²SCAN+rVV10 relaxation, with the learned potential PET-MAD choosing the steps (273 atoms): 733 s on 60 vCPUs (AMD EPYC).", "r²SCAN+rVV10 single point, with a search for lower electronic states, 2 runs (273 atoms): 451 to 493 s each on 60 vCPUs (AMD EPYC).", "r²SCAN+rVV10 search for a saddle in the DFT code, with the learned potential PET-MAD choosing the steps (273 atoms): 4,410 s on 60 vCPUs (AMD EPYC).", "rev-vdW-DF2 single point, with a search for lower electronic states, 8 runs (264 to 273 atoms): 378 to 594 s each on 32 vCPUs (AMD EPYC, Intel Xeon).", "optB88-vdW single point, with a search for lower electronic states, 9 runs (260 to 273 atoms): 381 to 1,274 s each on 32 vCPUs (AMD EPYC, Intel Xeon).", "rev-vdW-DF2 single point of a molecule in the DFT code, with a search for lower electronic states, 2 runs (2 to 9 atoms): 12 to 37 s each on 8 vCPUs (AMD EPYC).", "optB88-vdW single point of a molecule in the DFT code, with a search for lower electronic states, 2 runs (2 to 9 atoms): 10 to 37 s each on 8 vCPUs (AMD EPYC).", "rev-vdW-DF2 single point, with a search for lower electronic states, 3 runs (273 atoms): 331 to 409 s each on 60 vCPUs (AMD EPYC).", "optB88-vdW single point, with a search for lower electronic states, 3 runs (273 atoms): 364 to 537 s each on 60 vCPUs (AMD EPYC).", "r²SCAN+rVV10 single point, with a search for lower electronic states, 6 runs (251 to 260 atoms): 1,793 to 5,017 s each on 16 vCPUs (Intel Xeon).", "r²SCAN+rVV10 held relaxation, with the learned potential PET-MAD choosing the steps (260 atoms): 1,265 s on 16 vCPUs (Intel Xeon).", "r²SCAN+rVV10 search for a saddle in the DFT code, with the learned potential PET-MAD choosing the steps, 2 runs (260 atoms): 1,283 to 2,162 s each on 16 vCPUs (Intel Xeon).", "rev-vdW-DF2 single point, with a search for lower electronic states, 6 runs (251 to 260 atoms): 385 to 1,208 s each on 16 vCPUs (AMD EPYC, Intel Xeon).", "optB88-vdW single point, with a search for lower electronic states, 5 runs (251 to 260 atoms): 749 to 2,525 s each on 16 vCPUs (AMD EPYC, Intel Xeon).", "a run of the DFT code that needed more memory (260 atoms): 779 s on 16 vCPUs (AMD EPYC)."]}